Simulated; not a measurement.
{"formula": "Ta2AlC", "space_group": "P6_3/mmc", "property": "the elastic constants, and the bulk, shear and Young's moduli", "method": {"name": "small strains, starting from the crystal as relaxed in rVV10", "program": "VASP 6.6.1", "run_in": "rVV10", "as_run": ["VASP strained the relaxed crystal, in rVV10."], "in_general": "The cell is strained slightly along each independent direction, its atoms are relaxed, and the elastic constants are read from the stresses, in the ground state's own method and magnetic order. The moduli are Hill's means for a dense polycrystal at 0 K. They say how a perfect crystal gives at first, and nothing of when it yields or breaks. Our DFT code, VASP or ABINIT gives the forces and stresses, and our own scripts fit the constants to them. Outside our DFT code they also relax the atoms, and they correct VASP's stress for its cutoff."}, "notes": ["VASP strained the relaxed crystal, in rVV10."], "structure": {"cell": {"a": 3.107, "c": 14.007}, "sites": [["Ta", "4f", "1/3", "2/3", 0.5909], ["Al", "2c", "1/3", "2/3", 0.25], ["C", "2a", 0, 0, 0]], "relaxed_in": "rVV10", "starting_structure": "a calculated one from the Materials Project"}, "values": {"bulk_modulus_in_GPa": 193, "shear_modulus_in_GPa": 120, "Young's_modulus_in_GPa": 298}, "notes_on_the_results": {"notes": ["Elastic constants in GPa (atoms relaxed under strains of about 2%, x along a and y in the plane of a and b): C₁₁ = 330, C₁₂ = 119, C₁₃ = 129, C₃₃ = 324, C₄₄ = 150.", "A polycrystal, by Hill's mean: bulk modulus 193 GPa, shear modulus 120 GPa, Young's modulus 298 GPa, Poisson's ratio 0.24."]}, "run_times": {"this_calculation": ["The learned potential PET-OMat, finite-difference Hessian to precondition DFT's relaxation, 4 runs (8 atoms): 8 to 9 s each on 4 vCPUs (AMD EPYC), summing to 35 s.", "VASP, rVV10 relaxation in a fixed cell for the elastic constants, 4 runs (8 atoms, 2,420 k-points): from 5.9 min (3 steps) to 24 min (5 steps) on 16 vCPUs, summing to 59 min.", "Together these used 16 vCPU-hours."]}}